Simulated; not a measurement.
{"formula": "LaSnF7", "space_group": "P2_1/c", "property": "electronic permittivity and Born charges", "method": {"name": "HSE06 perturbation theory, with the ions held, on the structure from r²SCAN", "program": "dft", "known_error": "In our tests of HSE06 on 19 crystals without moments, the electronic permittivity was typically 2% from the measured one, and at worst 35% too low."}, "notes": ["The indices and the reflectance, at normal incidence, hold well below the gap and above the vibrations, and the polarisability is by Clausius and Mossotti's relation. A single permittivity is a mean over directions, and the single index and the reflectance follow from the mean electronic permittivity. The principal indices are listed lowest first, and the birefringence is their spread.", "Tensors have x along a and y in the plane of a and b, and a Born tensor is that of the atom at its site's listed position, with a row for each direction of the field. An element's sites are numbered in the structure's order.", "The structure's stability wasn't tested in HSE06.", "The values leave out spin–orbit coupling.", "The remaining notes are on the crystal's structure and ground state.", "The gap of a halide in r²SCAN is typically 25 to 35% too narrow, by our tests."], "structure": {"cell": {"a": 9.32, "b": 5.746, "c": 12.536, "beta": 118.23}, "sites": [["La", "4e", 0.1889, 0.2409, 0.2645], ["Sn", "4e", 0.2734, 0.7446, 0.0424], ["F", "4e", 0.0342, 0.7387, 0.9484], ["F", "4e", 0.037, 0.6008, 0.7313], ["F", "4e", 0.2592, 0.5523, 0.1678], ["F", "4e", 0.2697, 0.0219, 0.1335], ["F", "4e", 0.2833, 0.0414, 0.4585], ["F", "4e", 0.2878, 0.5571, 0.4196], ["F", "4e", 0.4876, 0.2344, 0.363]], "relaxed_in": "r²SCAN", "starting_structure": "a calculated one from the Materials Project"}, "values": {"electronic_permittivity": 2.11, "refractive_index": 1.45, "principal_refractive_indices": [1.45, 1.451, 1.457], "birefringence": 0.006, "reflectance_below_the_gap": 0.034, "electronic_polarisability_Å3_per_formula_unit": 9.53, "electronic_permittivity_tensor": [[2.12, 0, 0.01], [0, 2.1, 0], [0.01, 0, 2.11]], "born_charges_e": [{"site": "La", "mean": 4.06, "tensor": [[4.17, 0.19, 0.08], [-0.06, 4.04, 0.08], [0.02, 0.04, 3.96]]}, {"site": "Sn", "mean": 3.95, "tensor": [[3.88, -0.07, -0.02], [0.06, 3.9, -0.11], [0.05, 0.13, 4.06]]}, {"site": "F1", "mean": -1.05, "tensor": [[-1.09, -0.01, -0.43], [0.02, -0.68, 0.03], [-0.48, 0, -1.38]]}, {"site": "F2", "mean": -1.27, "tensor": [[-1.59, 0.72, -0.07], [0.79, -1.49, 0.07], [-0.04, 0.04, -0.72]]}, {"site": "F3", "mean": -1.16, "tensor": [[-1.02, -0.47, 0.42], [-0.46, -1.3, 0.54], [0.41, 0.53, -1.17]]}, {"site": "F4", "mean": -1.13, "tensor": [[-1.0, 0.43, 0.38], [0.41, -1.3, -0.52], [0.36, -0.51, -1.11]]}, {"site": "F5", "mean": -1.11, "tensor": [[-0.72, -0.19, 0.14], [-0.2, -1.28, 0.58], [0.15, 0.58, -1.33]]}, {"site": "F6", "mean": -1.1, "tensor": [[-0.76, 0.17, 0.17], [0.2, -1.24, -0.59], [0.18, -0.57, -1.29]]}, {"site": "F7", "mean": -1.18, "tensor": [[-1.86, -0.02, -0.66], [0, -0.66, -0.01], [-0.65, 0, -1.04]]}]}, "ground_state": {"method": "r²SCAN", "program": "dft", "energy_above_hull_meV_per_atom": 0, "magnetic_order": "none"}, "run_times": {"this_property": ["HSE06 single point (36 atoms, 9 k-points): 29 s on 16 vCPUs (AMD EPYC).", "HSE06 DFPT permittivity and Born charges with their ground state (36 atoms, 9 k-points): 12 min on 32 vCPUs (AMD EPYC).", "Together these used 6.8 vCPU-hours."]}}